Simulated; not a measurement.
{"guest": "Ta", "face": "Al₃Ti(110)", "about": "Ta in place of Ti, from the face inwards. That bears on whether it gathers at the face of a growing film of Al3Ti, or is buried in it. The face was cut from the crystal with a = 3.83, c = 8.61 Å, with Al outermost.", "method": "Plane-wave PAW DFT in VASP 6.6.1, with its usual datasets at 450 eV. rev-vdW-DF2 made the structures, from the proposals of the learned potential PET-MAD. RPBE, BEEF-vdW and r²SCAN+rVV10 are single points on those, with all lengths scaled to each one's own lattice. The face is an ideal one, in a small cell with no other defect, and energies are electronic unless they say otherwise. The slab is Al42Ti12, 10.8 Å thick with its lowest 18 atoms held, in a cell of 0.70 nm² by 24.3 Å. Its k-mesh is 3×3 for structures and 4×4 shifted for energies, which are extrapolated from a Gaussian smearing of 0.2 eV, and have a dipole correction. The slab's runs have no spin, and each state was tested for a magnet from one start in rev-vdW-DF2. Against rev-vdW-DF2's, lengths are +1.0% in RPBE, +0.1% in BEEF-vdW, -0.4% in r²SCAN+rVV10. The guest is counted from solid Ta, and the atom that it replaces from solid Ti, which needn't be in equilibrium with this compound.", "search": "One Ti atom was replaced in each of 2 of its planes. At each site, PET-MAD relaxed 32 starts up to 1.5 Å off the site, and DFT the lowest one or two that stayed within 2.4 Å of it and left the other atoms on theirs. Any structure in which whole planes of the film had slid was set aside, even if lower, since these values are for the unfaulted film. The guest may be lower between the atoms, on top of the face, or where a neighbour has filled the site, none of which is sought here, and nor is any barrier.", "known_errors": ["Our check against measurements, mostly quoted ones, had only lone atoms in pure metals, with no halogen and only two on a lattice site. It added the interstitials' zero-point energies. For the deepest H's energy against the enthalpy of solution in the bulk, in 14 cases (H), rev-vdW-DF2 was off by a mean 0.11 eV (24% of their mean size), and by 21% in the changes between them, which met our mark. The first figure is 42% in RPBE, 52% in BEEF-vdW and 23% in r²SCAN+rVV10. For the face's state against the deepest, beside the enthalpy of segregation, in 15 cases (C, S, Si and H), rev-vdW-DF2 was off by a mean 0.29 eV (23% of their mean size), and by 56% in the changes between them, which missed our mark. The first figure is 25% in RPBE, 25% in BEEF-vdW and 30% in r²SCAN+rVV10. Those on a lattice site were off by 0.70 eV (50%) and 0.75 eV (79%), against measurements that we had marked beforehand as weak.", "In random samples, the differences between a case's states and tops moved by a mean 0.01 eV (1% of their mean size) and at most 0.10 eV, in 174 cases, with two more k-points each way in rev-vdW-DF2. Lone atoms' formation energies then moved by a mean 0.01 eV (1% of their mean size) and at most 0.14 eV, in 171 cases. The Bader charges' grid wasn't tested.", "Our DFT code, a second code with its own datasets, differed on the energies between states and tops by a mean 0.02 eV (1% of their mean size) and at most 0.14 eV, in 122 cases, and in r²SCAN+rVV10 by a mean 0.02 eV (1% of their mean size) and at most 0.15 eV, in 122 cases. It didn't repeat the formation energies.", "On lattice sites, a larger slab moved those differences in rev-vdW-DF2 by a mean 0.11 eV (13% of their mean size) and at most 0.53 eV, in 18 cases, and the formation energies by a mean 0.09 eV (5% of their mean size) and at most 0.59 eV, in 20 cases.", "Between the atoms, a larger slab moved those differences in rev-vdW-DF2 by a mean 0.08 eV (4% of their mean size) and at most 0.37 eV, in 9 cases, and the formation energies by a mean 0.05 eV (4% of their mean size) and at most 0.20 eV, in 9 cases.", "With three times the starts, on the same potential, 1 of 119 states and 1 of 15 tops were new or over 0.05 eV lower."], "sites": [{"site_under_the_outermost_atoms_Å": 1.3, "the_guest_lies": "in the site", "formation_energy_eV": {"rev-vdW-DF2": 0.23, "RPBE": 0.16, "BEEF-vdW": 0.19, "r²SCAN+rVV10": 0.16, "range": "0.07 eV, 38% of their mean size", "signs": "agree"}, "energy_over_that_at_4.0_Å_eV": {"rev-vdW-DF2": -0.04, "RPBE": -0.06, "BEEF-vdW": -0.04, "r²SCAN+rVV10": -0.05, "range": "0.02 eV, of values near zero", "signs": "agree"}, "in_rev-vdW-DF2": {"move_off_the_site_Å": 0.03, "height_over_the_clean_face's_outermost_atoms_Å": -1.28, "nearest_neighbours_Å": {"Al": [2.71, 2.74, 2.74, 2.83, 2.83, 2.83, 2.83, 2.9, 2.9, 2.9, 2.9]}, "bader_charge_e": -0.56, "largest_move_of_a_film_atom_Å": 0.03, "it_and_its_neighbours_Å": "Ta 0.00 0.00 -1.28; Al 0.00 0.00 -4.00; Al 2.41 1.28 -1.11; Al -2.41 -1.28 -1.11; Al 2.20 -1.25 -0.02; Al -0.20 -2.52 -0.02; Al 0.20 2.52 -0.02; Al -2.20 1.25 -0.02; Al -2.21 1.28 -2.66; Al 0.18 2.54 -2.66; Al -0.18 -2.54 -2.66; Al 2.21 -1.28 -2.66"}}, {"site_under_the_outermost_atoms_Å": 4.0, "the_guest_lies": "in the site", "formation_energy_eV": {"rev-vdW-DF2": 0.27, "RPBE": 0.22, "BEEF-vdW": 0.23, "r²SCAN+rVV10": 0.21, "range": "0.06 eV, 26% of their mean size", "signs": "agree"}, "in_rev-vdW-DF2": {"move_off_the_site_Å": 0.0, "height_over_the_clean_face's_outermost_atoms_Å": -4.03, "nearest_neighbours_Å": {"Al": [2.72, 2.73, 2.73, 2.87, 2.87, 2.87, 2.87, 2.89, 2.89, 2.89, 2.89, 2.9]}, "bader_charge_e": -0.71, "largest_move_of_a_film_atom_Å": 0.02, "it_and_its_neighbours_Å": "Ta 0.00 0.00 -4.03; Al 0.00 0.00 -6.74; Al 2.41 1.28 -3.97; Al -2.41 -1.28 -3.97; Al -2.21 1.27 -5.35; Al 0.19 2.54 -5.35; Al 2.21 -1.27 -5.35; Al -0.19 -2.54 -5.35; Al 2.20 -1.27 -2.65; Al -2.20 1.27 -2.65; Al -0.19 -2.54 -2.65; Al 0.19 2.54 -2.65; Al 0.00 0.00 -1.12"}}], "run_times": ["rev-vdW-DF2 single points on a crystal at several volumes in VASP, 3 runs (1 to 4 atoms): 398 to 546 s each on 16 vCPUs (AMD EPYC).", "RPBE single points on a crystal at several volumes in VASP, 3 runs (1 to 4 atoms): 25 to 63 s each on 16 vCPUs (AMD EPYC).", "BEEF-vdW single points on a crystal at several volumes in VASP, 3 runs (1 to 4 atoms): 386 to 553 s each on 16 vCPUs (AMD EPYC).", "r²SCAN+rVV10 single points on a crystal at several volumes in VASP, 3 runs (1 to 4 atoms): 97 to 242 s each on 16 vCPUs (AMD EPYC).", "a search with the learned potential PET-MAD, 3 runs (54 atoms): 29 to 57 s each on 16 vCPUs (AMD EPYC, Intel Xeon).", "rev-vdW-DF2 relaxation of a slab in VASP, with the learned potential PET-MAD choosing the steps, 4 runs (54 atoms): 428 to 758 s each on 16 vCPUs (AMD EPYC).", "rev-vdW-DF2 single point on a slab in VASP, with Bader's charges by critic2, 3 runs (54 atoms): 477 to 1,061 s each on 16 vCPUs (AMD EPYC).", "RPBE, BEEF-vdW and r²SCAN+rVV10 single points on a slab in VASP, 3 runs (54 atoms): 1,521 to 8,104 s each on 16 vCPUs (AMD EPYC, Intel Xeon).", "rev-vdW-DF2 test for spin in VASP, 3 runs (54 atoms): 953 to 1,434 s each on 16 vCPUs (AMD EPYC)."]}